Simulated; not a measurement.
{"formula": "TlCr2RhO8", "space_group": "P-3m1", "property": "spin–orbit splittings at the band edges", "method": {"name": "r²SCAN with spin–orbit coupling", "program": "dft", "known_error": "In our tests on 11 semiconductors with no atom heavier than tellurium, r²SCAN's split-off energies were typically 5% under the measured ones (in Carrier and Wei, arXiv:cond-mat/0403409), while its gaps are usually too narrow, and its spin splittings have had only one test against measurement (Sakano et al., arXiv:1205.3005)."}, "notes": ["The bands, and so the gap, were made self-consistent with spin–orbit coupling, with no atom moved.", "The crystal has an inversion, which with time reversal keeps every level twofold, so no band's spins are split.", "Coordinates of k are in the reciprocal axes of the conventional cell.", "The remaining notes are on the crystal's structure and ground state.", "In our tests on compounds of Rh, Ir, Pd, Pt or Au with oxygen or a halogen, the gap in r²SCAN was typically 30 to 50% narrower than HSE06's, which may itself be too wide."], "structure": {"cell": {"a": 5.43, "c": 7.43}, "sites": [["Tl", "1a", 0, 0, 0], ["Cr", "2d", "1/3", "2/3", 0.2706], ["Rh", "1b", 0, 0, 0.5], ["O", "2d", "1/3", "2/3", 0.055], ["O", "6i", 0.1655, 0.8345, 0.3386]], "relaxed_in": "r²SCAN", "starting_structure": "a calculated one from the Alexandria database"}, "values": {"r²SCAN_gap_without_the_coupling_eV": 1.27, "r²SCAN_gap_with_the_coupling_eV": 1.27, "valence_top_at": "M", "conduction_bottom_at": "near k = (0.19, 0.19, 0.46)", "valence_spin_splitting_meV": 0, "valence_spin_splitting_coefficient_α_eV_Å": 0, "conduction_spin_splitting_meV": 0, "conduction_spin_splitting_coefficient_α_eV_Å": 0}, "ground_state": {"method": "r²SCAN", "program": "dft", "energy_above_hull_meV_per_atom": 33, "magnetic_order": "none"}, "notes_on_the_results": {"notes": ["Without the coupling, neither edge is a threefold level that lies clear of the other bands, so no split-off energy is given."]}, "run_times": {"this_property": ["r²SCAN+SOC single point with band energies (12 atoms, 75 k-points, with a search for the band edges over many further k-points): 6 s on 16 vCPUs (AMD EPYC)."]}}